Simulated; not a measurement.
{"material": "amorphous Zn₄₂Sn₃₂In₂₆ oxide", "family": "amorphous oxide semiconductors", "design": {"base": "Zn", "second": "In", "second_percent": 26, "third": "Sn", "third_percent": 32, "fourth": null, "fourth_percent": 0}, "nominal_atomic_percent": {"In": 10.61, "O": 59.18, "Sn": 13.06, "Zn": 17.14}, "method": "One cell of this glass, which learned potentials quenched from the melt and DFT then relaxed. One cell's values scatter about the glass's. Springs kept the hot anions from pairing. So fast a quench leaves more disorder than a real glass has, and the composition may really crystallise or unmix. VASP then calculated the cells in r²SCAN+rVV10 at one k-point, without spin. A cell counts as relaxed if no force is over 0.15 eV/Å. A learned potential proposes how the ions follow a strain or a field, and directions in which it slides are pinned. That can leave one cell's modulus a fifth too high. The moduli are Voigt's averages, an upper bound. Neighbours are counted within 1.32 times the cation's usual distance to its three nearest anions, and their means are over the cations. The mean bond length averages each kind of bond's median. The formation energy is from the elements' crystals and molecules, whose runs had their own cutoff and k-meshes, with no correction. The electrons' responses are plain r²SCAN's. ε∞ is from our DFT code, by perturbation theory on a 3×3×3 mesh, with the cells as VASP had relaxed them. The ions' part of κ is VASP's, with Born charges from a finite field at one k-point. The spectrum is VASP's, of independent electrons on a 3×3×3 mesh, with the empty bands raised by HSE06's shift. Tauc's line is fitted where α is 30,000 to 200,000 per cm, and no gap is given where it ends well below the cells' lowest transitions. The index is at 633 nm, from our DFT code's ε∞, with that spectrum's dispersion.", "check_against_measurements": {"summary": "Against measurements on dense films and bulk glasses of oxides and oxynitrides, this method's mean error, and its root-mean-square error in a change, were: density 1% low and 5% (45 cases); Young's modulus 18% low and 21% (29 cases); index 1% high and 3% (34 cases); dielectric constant κ 3% low and 37% (76 cases); Tauc gap 13% low and 23% (31 cases, and 1 with no value). Over amorphous materials of all sorts, they were 1% high and 2% for 50 bond lengths, and 1% high and 13% for 53 coordination numbers. No formation energy or thermal conductivity was compared. Those cases had ε∞ from VASP's finite field at one k-point, so the index and κ with our DFT code's ε∞ haven't been compared with measurements.", "properties": {"density": {"bar": "met", "least_change_taken_as_resolved": "12%"}, "Young's modulus": {"bar": "missed, with an error in a change of 21% (23% among films), against a bar of 11% and 64% for predicting no change", "least_change_taken_as_resolved": "26%"}, "refractive index": {"bar": "missed, with an error in a change of 4.1% among films, against a bar of 3.5% and 19% for predicting no change", "least_change_taken_as_resolved": "7%"}, "dielectric constant κ": {"bar": "missed, with an error in a change of 37% (45% among films), against a bar of 15% and 90% for predicting no change", "least_change_taken_as_resolved": "57%"}, "mean bond length": {"bar": "missed, with an error in a change of 2.7% among films, against a bar of 2% and 22% for predicting no change", "least_change_taken_as_resolved": "4%"}, "mean coordination number": {"bar": "missed, with an error in a change of 13% (15% among films), against a bar of 10% and 69% for predicting no change", "least_change_taken_as_resolved": "17%"}}}, "atoms_in_the_cell": {"In": 10, "O": 58, "Sn": 13, "Zn": 17}, "density_g_per_cm3": 6.306, "youngs_modulus_gpa": 108.998, "mean_coordination": 5.15, "mean_bond_length_angstrom": 2.066, "formation_energy_ev_per_atom": -1.692, "static_dielectric_constant": 15.671, "refractive_index": 2.16, "bulk_modulus_gpa": 102.448, "shear_modulus_gpa": 41.204, "electronic_dielectric_constant": 4.368, "hse06_gap_between_levels_at_gamma_ev": 1.906, "failures": [], "structure_from_the_learned_potential": {"cubic_cell_side_angstrom": 10.771, "positions_angstrom": {"In": [[1.252, 10.65, 7.047], [5.544, 5.145, 4.822], [8.054, 7.387, 9.244], [4.307, 10.473, 8.332], [9.282, 2.076, 6.636], [6.58, 0.298, 3.148], [5.294, 7.406, 7.475], [9.4, 10.63, 9.081], [0.917, 2.825, 2.012], [9.592, 10.756, 3.955]], "O": [[6.352, 4.696, 0.848], [4.743, 2.418, 0.426], [4.174, 7.797, 9.294], [5.57, 0.558, 6.701], [10.693, 1.348, 8.176], [8.817, 9.006, 10.291], [5.779, 9.546, 1.859], [4.085, 4.888, 9.569], [7.847, 0.83, 4.834], [2.034, 6.386, 3.872], [1.621, 3.435, 4.031], [2.328, 10.466, 8.779], [8.43, 10.326, 2.266], [1.069, 6.372, 9.605], [3.402, 8.996, 3.917], [8.127, 0.553, 7.558], [7.015, 8.604, 7.63], [4.054, 1.956, 8.382], [9.66, 3.997, 8.076], [0.216, 9.388, 3.146], [5.619, 10.545, 9.937], [8.816, 9.021, 5.332], [1.359, 8.79, 5.854], [4.082, 9.047, 6.837], [10.719, 10.757, 0.248], [6.621, 7.527, 0.062], [6.896, 5.811, 8.293], [1.25, 5.791, 6.375], [2.156, 5.078, 0.988], [10.09, 6.797, 4.717], [7.024, 1.801, 1.575], [6.991, 3.993, 3.574], [10.663, 0.829, 5.555], [4.84, 1.578, 3.157], [9.038, 6.039, 10.683], [0.501, 7.425, 1.314], [10.425, 4.871, 2.683], [9.686, 4.038, 5.364], [10.457, 9.305, 7.849], [4.128, 4.094, 3.069], [10.553, 3.562, 0.38], [6.041, 9.543, 4.675], [8.497, 1.391, 10.219], [7.24, 6.154, 5.599], [8.273, 7.407, 2.535], [3.6, 7.337, 1.128], [7.453, 3.246, 6.531], [2.166, 2.054, 0.36], [6.452, 2.971, 9.034], [4.729, 3.477, 5.827], [3.015, 10.091, 0.981], [1.939, 0.999, 2.866], [9.578, 6.581, 7.577], [5.149, 6.511, 3.249], [9.886, 1.974, 2.844], [2.828, 0.892, 5.679], [4.301, 6.391, 6.025], [1.557, 3.671, 8.812]], "Sn": [[3.011, 6.466, 10.211], [8.282, 5.04, 6.886], [3.228, 3.085, 9.779], [5.694, 2.484, 7.224], [5.768, 3.303, 2.144], [6.507, 1.492, 10.386], [0.511, 5.2, 8.065], [0.022, 5.545, 0.703], [0.555, 5.119, 4.556], [3.363, 5.881, 2.507], [10.36, 8.047, 6.322], [7.239, 10.123, 6.249], [2.076, 9.752, 2.697]], "Zn": [[5.196, 8.382, 3.262], [10.6, 2.685, 9.496], [3.668, 1.125, 1.58], [6.112, 4.792, 9.747], [8.849, 3.53, 3.546], [5.003, 8.725, 0.204], [9.192, 1.073, 1.217], [1.35, 1.626, 4.657], [10.226, 7.58, 2.935], [7.977, 7.398, 4.401], [7.501, 6.139, 1.268], [4.164, 10.269, 5.337], [1.738, 0.192, 10.462], [10.483, 8.879, 0.462], [3.7, 2.512, 4.525], [7.608, 8.872, 1.219], [2.829, 7.546, 5.508]]}}, "structure_relaxed_by_dft": {"cubic_cell_side_angstrom": 10.76, "positions_angstrom": {"In": [[1.248, 10.636, 7.036], [5.538, 5.14, 4.821], [8.052, 7.39, 9.238], [4.303, 10.455, 8.315], [9.265, 2.068, 6.618], [6.581, 0.304, 3.145], [5.288, 7.392, 7.47], [9.397, 10.618, 9.082], [0.933, 2.806, 2.006], [9.591, 10.737, 3.941]], "O": [[6.339, 4.693, 0.856], [4.748, 2.418, 0.423], [4.149, 7.805, 9.277], [5.568, 0.555, 6.696], [10.681, 1.344, 8.159], [8.814, 9.001, 10.299], [5.771, 9.553, 1.86], [4.08, 4.895, 9.569], [7.849, 0.838, 4.833], [2.024, 6.386, 3.866], [1.627, 3.427, 4.022], [2.328, 10.447, 8.762], [8.424, 10.326, 2.26], [1.066, 6.354, 9.592], [3.407, 8.986, 3.906], [8.12, 0.55, 7.561], [7.012, 8.593, 7.622], [4.046, 1.955, 8.378], [9.645, 3.986, 8.075], [0.204, 9.375, 3.083], [5.618, 10.541, 9.923], [8.815, 9.018, 5.326], [1.347, 8.791, 5.822], [4.074, 9.029, 6.813], [10.706, 0.013, 0.249], [6.599, 7.51, 0.047], [6.884, 5.812, 8.277], [1.264, 5.777, 6.37], [2.157, 5.05, 0.99], [10.072, 6.78, 4.725], [7.032, 1.804, 1.574], [6.985, 3.986, 3.576], [10.646, 0.812, 5.551], [4.842, 1.569, 3.158], [9.018, 6.019, 10.664], [0.506, 7.403, 1.308], [10.399, 4.876, 2.688], [9.687, 4.027, 5.37], [10.449, 9.288, 7.852], [4.118, 4.081, 3.058], [10.541, 3.548, 0.391], [6.038, 9.538, 4.668], [8.498, 1.412, 10.196], [7.233, 6.147, 5.595], [8.262, 7.404, 2.531], [3.577, 7.335, 1.137], [7.437, 3.244, 6.521], [2.176, 2.049, 0.371], [6.444, 2.977, 9.02], [4.717, 3.477, 5.821], [3.02, 10.069, 0.962], [1.947, 0.976, 2.868], [9.57, 6.572, 7.574], [5.148, 6.496, 3.241], [9.892, 1.974, 2.851], [2.821, 0.902, 5.685], [4.287, 6.368, 6.025], [1.557, 3.654, 8.792]], "Sn": [[3.001, 6.469, 10.203], [8.27, 5.034, 6.889], [3.223, 3.09, 9.776], [5.679, 2.483, 7.214], [5.764, 3.297, 2.145], [6.508, 1.5, 10.37], [0.514, 5.182, 8.055], [0.012, 5.532, 0.701], [0.56, 5.109, 4.557], [3.355, 5.871, 2.507], [10.35, 8.038, 6.32], [7.236, 10.112, 6.245], [2.08, 9.721, 2.68]], "Zn": [[5.21, 8.366, 3.265], [10.55, 2.671, 9.493], [3.681, 1.107, 1.569], [6.113, 4.804, 9.742], [8.851, 3.545, 3.537], [4.987, 8.731, 0.207], [9.175, 1.11, 1.218], [1.333, 1.618, 4.649], [10.227, 7.543, 2.939], [7.976, 7.391, 4.398], [7.478, 6.141, 1.273], [4.161, 10.274, 5.319], [1.735, 0.198, 10.438], [10.46, 8.906, 0.535], [3.689, 2.508, 4.517], [7.589, 8.871, 1.213], [2.836, 7.556, 5.51]]}}, "run_times": ["r²SCAN response to a field in our DFT code, 4 runs (98 to 103 atoms): 26 to 32 s each on one H100."]}